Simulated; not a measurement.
{"material": "amorphous Ta₂O₅", "defect": "I in place of O", "method": "These results are calculated by density functional theory, in the hybrid HSE06 unless a key names another functional. The film is modelled by 6 periodic cells, with no surface, which were chosen from 8 for a low energy and a wide gap. First the learned potential PET-MAD-S 1.6 quenched them from the melt at about 70 K/ps, with springs to keep hot anions from pairing. r²SCAN then aged each by keeping whichever of over 100 local disturbances lowered it, and r²SCAN+rVV10 relaxed it to zero stress. Plain r²SCAN then relaxed its atoms once more. Each site is a random O atom of a cell. The film only relaxes about the defect, and isn't melted or annealed with it, so an impurity that was there during growth may be bonded otherwise. Our plane-wave PAW DFT code relaxed each charge at fixed volume and spin, first in r²SCAN (500 eV) from distorted starts and from the neighbouring charges' structures, and then in HSE06 (450 eV) from the best of those, at Γ. Spin–orbit coupling and zero-point motion are left out. Charged cells have Kumagai and Oba's correction, and vertical levels that of Gake et al., both in our own code, with the film's dielectric constants from perturbation theory in r²SCAN, at Γ in one to three of its cells. A carrier that is trapped away from the defect gets a point charge of its own, even in a neutral cell. Where such a neutral has one pair and no spin, the defect's point charge is shifted by the dipole of the ions' moves. With a distant carrier the correction is rough, and can be off by more than the error stated below.", "known_error": "In our tests, mostly on vacancies, H and main-group guests in oxides and nitrides, a site's thermodynamic level in HSE06 moved by 0.05 eV in VASP at the same structures (root mean square), by 0.2 in a cell four times as large, and by 0.2 with 60% more starts, which moved a mean of six sites by 0.1. Most hardly moved, and a few by 1 eV or more. Those starts moved HSE06's vertical levels by 0.4 eV, and formation energies in both HSE06 and r²SCAN by 0.2, apart from two sites in Si₃N₄. Where we compared them, HSE06's gaps of such cells lay from about 1.5 eV under measured ones (SiO₂ and AlN) to about 1 over (Nb₂O₅), so whether a level near an edge is in a real film's gap isn't settled.", "check_against_measurements": "In HSE06, eleven vertical levels in amorphous oxides were 0.9 eV from measured absorption, photoemission and detrapping energies (root mean square), which misses our bar of 0.6, though an absorption also has the attraction that these leave out. The error in a change was 1.2 eV, against 2.1 for predicting none. HSE06's thermodynamic levels in two silicate glasses failed against redox potentials in melts: under 80% of pairs were in order, and changes were worse than predicting none. A melt compensates each charge and these cells don't, and the errors follow the defect's charge, by about 1 eV for each unit.", "definitions": "A level is the Fermi level at which two relaxed charges are equal in energy, whatever barrier lies between them. A vertical level keeps the atoms of its first charge, and has no attraction between electron and hole. Each method's edges are its own highest filled and lowest empty levels of the same cell with nothing added. They can be tail states, and they and the film's own traps can lie on the miscoordinated atoms that a fast quench leaves. U is the level at which a charge gains an electron less that at which it loses one. It is given only at sites where every carrier is on or beside the defect, so its mean needn't be the difference of the mean levels. A carrier counts as spread if under about half of it lies in a sphere of 15 atoms' volume. So small a cell can't hold a shallow, hydrogen-like state. A state with no unpaired electron is spin-restricted. Each method has its own state of each charge, which is the lowest that it found before any correction, except that one with a spread carrier has to be 0.7 eV lower to count, and one with a carrier trapped elsewhere 0.5 eV. Charges that weren't tried can be lower, as the film itself can trap further carriers. A bond is any contact within 0.45 Å of the covalent radii's sum that no third atom bridges at over 80°. But two cations, or two anions, that have two N or O neighbours in common count as bonded only if they share a filled orbital near the gap. Formation energies have the Fermi level at the method's own valence edge, and exchange atoms with solid I₂ and O₂ molecules. They leave out what the glass itself gained, where undoing the defect shows a gain. An atom's spin or share is that in its Voronoi cell. Where a state lists contacts between the film's cations, two that have an N or O neighbour in common appear only if they share a filled orbital near the gap. A real bond can be missing from that list.", "charges_tried": ["+1", "0", "−1"], "site": "3 of 6", "place_angstrom": [3.18, -1.08, 8.9], "bonds_of_the_O_that_was_there_in_r2scan": "Ta at 1.85, Ta at 2.08, Ta at 2.57 Å", "the_host_cells_atoms_by_number_of_bonds_in_r2scan": {"O": {"2": 53, "3": 22}, "Ta": {"5": 11, "6": 16, "7": 3}}, "structure_before_relaxing_made_from_the_r2scan_host": {"lattice_angstrom": [[11.624, -0.407, 0.183], [-0.397, 11.579, -0.076], [0.184, -0.077, 10.814]], "positions_angstrom": {"O1": [2.91, 5.74, 5.23], "O2": [9.47, 3.87, 9.41], "O3": [9.46, 6.57, 5.04], "O4": [4.05, 11.35, 11.11], "O5": [1.87, 8.79, 4.01], "O6": [4.8, 4.68, 3.79], "O7": [8.58, 9.22, 6.25], "O8": [9.9, 10.97, 2.96], "O9": [0.18, 5.49, 5.6], "O10": [2.19, 9.93, 1.69], "O11": [-0.23, 8.32, 6.18], "O12": [9.39, 3.57, 1.46], "O13": [-0.16, 4.14, 3.32], "O14": [2.23, 11.22, 5.72], "O15": [3.24, 1.93, 1.43], "O16": [4.48, 6.99, 6.96], "O17": [4.44, 8.81, 9.88], "O18": [5.48, 8.97, 5.09], "O19": [1.56, 3.87, 1.14], "O20": [4.92, 6.21, 9.63], "O21": [5.24, 0.93, 8.6], "O22": [9.74, 9.31, 0.92], "O23": [8.48, 1.84, 3.33], "O24": [10.16, 2.31, 7.24], "O25": [7.59, 8.34, 3.46], "O26": [4.18, 1.59, 3.75], "O27": [10.09, -0.37, 7.92], "O28": [4.41, 3.44, 9.27], "O29": [1.49, 6.33, 2.96], "O30": [11.2, 1.51, 1.53], "O31": [-0.09, 6.08, 8.19], "O32": [5.13, 4.33, 6.66], "O33": [-0.27, 8.4, 2.58], "O34": [5.94, 2.55, 2.35], "O35": [7.23, 10.84, 2.43], "O36": [6.73, 3.68, 8.77], "O37": [1.76, 13.21, -1.05], "O38": [2.32, 7.27, 9.05], "O39": [6.88, 7.98, 7.79], "O40": [6.9, 8.16, 10.64], "O41": [7.65, 4.67, 3.51], "O42": [7.25, 4.02, 0.59], "O43": [9.58, 0.05, 10.85], "O44": [4.47, 10.83, 3.06], "O45": [11.07, 4.9, 0.4], "O46": [9.02, 6.4, 2.07], "O47": [0.69, 7.58, 11.17], "O48": [9.08, 4.74, 6.98], "O49": [2.39, 8.75, 6.8], "O50": [6.99, 10.84, 4.9], "O51": [8.37, 1.56, 9.04], "O52": [4.29, 4.05, 0.85], "O53": [3.9, 2.04, 6.41], "O54": [9.53, 7.35, 7.84], "O55": [-0.35, 10.74, 5.89], "O56": [5.95, 5.96, 11.87], "O57": [0.88, 0.93, 7.91], "O58": [7.08, 11.04, 7.51], "O59": [3.07, 7.34, 1.13], "O60": [5.25, 8.53, 2.11], "O61": [0.72, -0.31, 0.19], "O62": [7.61, 5.75, 9.79], "O63": [0.04, 9.92, 8.49], "O64": [0.96, 2.04, 5.49], "O65": [4.92, 9.73, 7.63], "O66": [6.52, 6.42, 5.03], "O67": [2.02, 0.41, 3.39], "O68": [6.92, -0.78, 10.13], "O69": [1.96, 4.55, 9.61], "O70": [7.03, 2.34, 6.74], "O71": [9.84, 0.5, 5.37], "O72": [8.9, 9.35, 9.11], "O73": [9.72, 6.78, 10.38], "O74": [2.49, 3.43, 3.85], "Ta75": [10.29, 7.63, 1.27], "Ta76": [10.3, 11.22, 1.13], "Ta77": [0.98, 6.12, 9.67], "Ta78": [8.75, 0.09, 3.91], "Ta79": [5.81, 4.73, 10.26], "Ta80": [4.82, 5.68, 5.52], "Ta81": [10.14, 9.24, 7.38], "Ta82": [10.43, 6.03, 6.7], "Ta83": [1.26, 9.54, 5.57], "Ta84": [11.37, 3.35, 1.74], "Ta85": [1.44, 5.05, 4.26], "Ta86": [9.15, 4.9, 10.83], "Ta87": [5.32, 2.56, 7.62], "Ta88": [5.12, -0.74, 9.55], "Ta89": [1.64, 8.18, 2.1], "Ta90": [2.95, 3.08, 10.59], "Ta91": [7.98, 7.63, 9.27], "Ta92": [4.91, 7.6, 0.51], "Ta93": [6.03, 9.7, 3.36], "Ta94": [8.53, -0.27, 9.2], "Ta95": [7.65, 3.27, 2.39], "Ta96": [1.54, -0.26, 9.19], "Ta97": [6.67, 9.5, 6.53], "Ta98": [4.18, 3.25, 2.73], "Ta99": [2.67, 1.37, 5.02], "Ta100": [3.47, 0.06, 2.2], "Ta101": [11.16, 0.83, 6.7], "Ta102": [8.04, 6.6, 3.88], "Ta103": [8.47, 3.08, 7.84], "Ta104": [3.69, 8.22, 8.07], "I105": [3.18, -1.08, 8.9]}}, "gap_in_hse06_ev": 4.79, "gap_in_r2scan_ev": 3.71, "levels": [{"charges": "+1/0", "above_valence_edge_in_hse06_ev": 4.35, "below_conduction_edge_in_hse06_ev": 0.44, "above_valence_edge_in_r2scan_ev": 3.55, "notes_on_hse06": ["Here a carrier lies mainly on the film's atoms beyond the defect's first neighbours at charge 0, in a trap that the film has anyway or that the defect made."]}, {"charges": "0/−1", "above_valence_edge_in_hse06_ev": 4.32, "below_conduction_edge_in_hse06_ev": 0.48, "above_valence_edge_in_r2scan_ev": 3.5, "notes_on_hse06": ["Here a carrier lies mainly on the film's atoms beyond the defect's first neighbours at charge 0 and −1, in a trap that the film has anyway or that the defect made."]}, {"charges": "+1/−1", "above_valence_edge_in_hse06_ev": 4.33, "below_conduction_edge_in_hse06_ev": 0.46, "above_valence_edge_in_r2scan_ev": 3.52, "notes_on_hse06": ["Here a carrier lies mainly on the film's atoms beyond the defect's first neighbours at charge −1, in a trap that the film has anyway or that the defect made."]}], "states_in_hse06": [{"charge": "+1", "unpaired_electrons": 0, "lowest_of_the_charges_tried_at_fermi_levels": "below 4.33 eV", "formation_energy_in_r2scan_ev": 2.36, "correction_included_in_hse06_ev": 0.3, "bonds_of_the_added_I": "Ta at 2.73, Ta at 2.95, Ta at 3.08 Å", "other_minima": [{"uncorrected_energy_over_this_in_hse06_ev": 0.4, "unpaired_electrons": 0}, {"uncorrected_energy_over_this_in_hse06_ev": 1.12, "unpaired_electrons": 0}], "unpaired_electrons_tried_in_either_method": [0], "starts": {"HSE06": 4, "r²SCAN": 10}, "largest_force_ev_per_angstrom": 0.018, "relaxed_positions_of_atoms_that_moved_over_0.15_angstrom": {"O1": [3.24, 5.77, 4.36], "O2": [9.31, 3.93, 9.59], "O3": [9.39, 6.57, 5.22], "O4": [4.35, 11.33, 10.92], "O5": [1.47, 8.86, 4.21], "O6": [5.32, 4.17, 3.36], "O7": [8.58, 9.12, 6.4], "O8": [9.98, 10.63, 3.58], "O9": [0.32, 5.77, 5.27], "O10": [2.65, 10.36, 2.26], "O11": [-0.12, 8.35, 6.58], "O12": [8.62, 3.05, 1.38], "O14": [2.21, 11.19, 5.38], "O15": [2.91, 1.76, 1.58], "O16": [4.68, 6.6, 6.62], "O17": [4.63, 8.93, 9.65], "O18": [5.81, 8.97, 4.92], "O19": [0.28, 2.91, 0.66], "O20": [4.86, 6.5, 9.38], "O21": [5.36, 1.05, 8.63], "O22": [9.56, 9.1, 1.04], "O23": [7.73, 2.11, 3.65], "O25": [7.78, 8.27, 3.2], "O26": [2.58, 3.33, 4.35], "O27": [9.79, -0.43, 7.78], "O28": [4.32, 3.86, 8.72], "O29": [1.31, 6.68, 2.76], "O30": [10.02, 1.24, 2.47], "O31": [0.07, 5.75, 7.91], "O32": [5.16, 3.96, 6.08], "O33": [0.31, 8.98, 1.53], "O34": [5.45, 2.09, 1.98], "O35": [7.81, 10.89, 2.37], "O37": [1.56, 13.22, -0.89], "O38": [2.57, 7.2, 8.63], "O39": [6.63, 7.98, 7.8], "O41": [7.82, 5.11, 2.58], "O42": [6.66, 3.98, 0.53], "O43": [10.16, -0.03, 10.71], "O44": [5.22, 11.14, 2.88], "O45": [10.28, 4.8, 1.07], "O46": [9.96, 6.78, 2.72], "O47": [0.34, 7.15, 10.48], "O49": [2.84, 8.53, 6.57], "O50": [7.22, 10.94, 4.91], "O52": [4.05, 3.74, 0.44], "O53": [3.83, 1.85, 6.73], "O54": [9.57, 7.26, 8.04], "O55": [-0.22, 10.78, 6.37], "O56": [5.36, 5.96, 11.7], "O57": [0.11, 1.4, 8.51], "O58": [6.86, 10.93, 7.85], "O59": [3.02, 7.91, 1.0], "O60": [5.37, 8.67, 2.05], "O61": [0.44, 0.01, 0.99], "O62": [7.32, 5.71, 9.75], "O63": [-0.43, 10.2, 9.01], "O64": [0.99, 1.83, 5.81], "O65": [4.9, 9.72, 7.38], "O66": [6.62, 6.2, 4.68], "O67": [3.88, 1.38, 3.75], "O68": [7.12, -0.66, 10.36], "O69": [1.9, 4.58, 9.96], "O70": [7.17, 2.41, 6.8], "O71": [9.92, 0.94, 5.34], "O72": [8.71, 9.29, 9.15], "O73": [9.2, 6.69, 10.76], "O74": [2.25, 4.2, 2.08], "Ta75": [10.41, 7.43, 1.1], "Ta76": [9.93, 10.82, 1.78], "Ta77": [1.23, 6.15, 9.25], "Ta78": [8.79, 0.52, 3.98], "Ta79": [5.47, 4.73, 10.06], "Ta80": [4.95, 5.49, 5.13], "Ta81": [10.15, 9.22, 7.66], "Ta83": [1.43, 9.51, 5.91], "Ta84": [10.56, 3.09, 1.93], "Ta85": [1.41, 5.2, 3.83], "Ta86": [8.65, 4.73, 11.04], "Ta87": [5.4, 2.71, 7.62], "Ta88": [5.6, -0.71, 9.19], "Ta89": [1.86, 8.58, 2.32], "Ta90": [2.38, 3.05, 11.01], "Ta91": [7.85, 7.52, 9.23], "Ta92": [4.87, 7.78, 0.42], "Ta93": [6.41, 9.7, 3.24], "Ta94": [8.71, -0.23, 9.44], "Ta95": [6.87, 3.26, 2.39], "Ta96": [0.58, 0.28, 9.9], "Ta97": [6.8, 9.6, 6.45], "Ta98": [3.74, 3.15, 2.75], "Ta99": [2.77, 1.48, 5.33], "Ta100": [4.19, 0.21, 1.92], "Ta101": [11.08, 0.8, 6.88], "Ta102": [8.26, 6.59, 3.73], "Ta104": [4.25, 7.89, 7.91], "I105": [2.7, -0.98, 8.73]}}, {"charge": "0", "unpaired_electrons": 1, "carriers": "some trapped elsewhere in the film", "formation_energy_in_r2scan_ev": 5.91, "correction_included_in_hse06_ev": 0.03, "bonds_of_the_added_I": "Ta at 2.73, Ta at 2.94, Ta at 3.09 Å", "atoms_with_most_spin": [{"atom": "Ta98", "spin": 0.51, "from_the_added_atom_angstrom": 6.5, "bonds": "O at 1.99, O at 2.01, O at 2.02, O at 2.03, O at 2.04, O at 2.17 Å"}], "other_minima": [{"uncorrected_energy_over_this_in_hse06_ev": 0.06, "unpaired_electrons": 1}, {"uncorrected_energy_over_this_in_hse06_ev": 0.2, "unpaired_electrons": 1}, {"uncorrected_energy_over_this_in_hse06_ev": 0.58, "unpaired_electrons": 1, "carriers": "on or beside the defect"}, {"uncorrected_energy_over_this_in_hse06_ev": 1.09, "unpaired_electrons": 1}, {"uncorrected_energy_over_this_in_hse06_ev": 1.34, "unpaired_electrons": 1}], "unpaired_electrons_tried_in_either_method": [1], "starts": {"HSE06": 6, "r²SCAN": 16}, "largest_force_ev_per_angstrom": 0.032, "relaxed_positions_of_atoms_that_moved_over_0.15_angstrom": {"O1": [3.25, 5.7, 4.4], "O2": [9.33, 3.94, 9.63], "O3": [9.37, 6.56, 5.29], "O4": [4.32, 11.36, 10.93], "O5": [1.4, 8.9, 4.22], "O6": [5.33, 4.23, 3.32], "O7": [8.56, 9.12, 6.44], "O8": [9.93, 10.65, 3.61], "O9": [0.3, 5.75, 5.29], "O10": [2.65, 10.35, 2.28], "O11": [-0.13, 8.32, 6.63], "O12": [8.6, 3.08, 1.38], "O14": [2.2, 11.18, 5.46], "O15": [2.88, 1.73, 1.7], "O16": [4.69, 6.57, 6.64], "O17": [4.61, 8.95, 9.66], "O18": [5.79, 8.96, 4.93], "O19": [0.2, 2.97, 0.64], "O20": [4.9, 6.56, 9.36], "O21": [5.34, 1.08, 8.62], "O22": [9.6, 8.99, 1.13], "O23": [7.71, 2.13, 3.65], "O25": [7.8, 8.29, 3.23], "O26": [2.4, 3.27, 4.42], "O27": [9.77, -0.46, 7.83], "O28": [4.44, 4.1, 8.43], "O29": [1.36, 6.68, 2.81], "O30": [10.02, 1.28, 2.53], "O31": [0.08, 5.7, 7.92], "O32": [5.24, 3.89, 5.94], "O33": [0.33, 8.89, 1.49], "O34": [5.42, 2.1, 2.0], "O35": [7.79, 10.89, 2.36], "O36": [6.7, 3.53, 8.88], "O37": [1.51, 13.18, -0.74], "O38": [2.59, 7.18, 8.63], "O39": [6.6, 8.0, 7.8], "O41": [7.83, 5.15, 2.58], "O42": [6.63, 4.04, 0.55], "O43": [10.1, -0.07, 10.78], "O44": [5.22, 11.13, 2.89], "O45": [10.23, 4.91, 1.14], "O46": [10.02, 6.79, 2.84], "O47": [0.36, 7.05, 10.49], "O48": [9.17, 4.78, 7.11], "O49": [2.83, 8.52, 6.57], "O50": [7.2, 10.94, 4.91], "O51": [8.49, 1.54, 9.14], "O52": [4.06, 3.64, 0.06], "O53": [3.8, 1.89, 6.79], "O54": [9.56, 7.26, 8.09], "O55": [-0.25, 10.75, 6.41], "O56": [5.26, 5.92, 11.64], "O57": [0.06, 1.37, 8.58], "O58": [6.84, 10.94, 7.88], "O59": [3.02, 7.92, 1.01], "O60": [5.37, 8.63, 2.07], "O61": [0.38, -0.03, 1.06], "O62": [7.33, 5.7, 9.68], "O63": [-0.45, 10.19, 9.06], "O64": [0.95, 1.75, 5.88], "O65": [4.88, 9.75, 7.38], "O66": [6.63, 6.23, 4.69], "O67": [3.86, 1.3, 3.85], "O68": [7.08, -0.63, 10.38], "O69": [1.92, 4.53, 9.99], "O70": [7.22, 2.44, 6.79], "O71": [9.84, 0.94, 5.41], "O72": [8.68, 9.29, 9.19], "O73": [9.16, 6.71, 10.8], "O74": [2.24, 4.2, 2.11], "Ta75": [10.44, 7.27, 1.14], "Ta76": [9.85, 10.73, 1.8], "Ta77": [1.27, 6.07, 9.25], "Ta78": [8.79, 0.55, 3.99], "Ta79": [5.47, 4.75, 9.96], "Ta80": [4.98, 5.48, 5.14], "Ta81": [10.15, 9.2, 7.72], "Ta83": [1.4, 9.5, 5.94], "Ta84": [10.53, 3.1, 1.95], "Ta85": [1.41, 5.15, 3.84], "Ta86": [8.62, 4.76, 11.06], "Ta87": [5.44, 2.74, 7.56], "Ta88": [5.56, -0.68, 9.2], "Ta89": [1.86, 8.56, 2.34], "Ta90": [2.44, 3.04, 11.17], "Ta91": [7.82, 7.53, 9.22], "Ta92": [4.85, 7.77, 0.4], "Ta93": [6.4, 9.68, 3.25], "Ta94": [8.68, -0.24, 9.48], "Ta95": [6.84, 3.28, 2.39], "Ta96": [0.58, 0.28, 9.99], "Ta97": [6.79, 9.64, 6.45], "Ta98": [3.73, 3.11, 2.92], "Ta99": [2.75, 1.47, 5.39], "Ta100": [4.18, 0.21, 1.96], "Ta101": [11.04, 0.79, 6.95], "Ta102": [8.28, 6.6, 3.76], "Ta103": [8.57, 3.14, 7.96], "Ta104": [4.26, 7.91, 7.9], "I105": [2.67, -0.98, 8.77]}}, {"charge": "−1", "unpaired_electrons": 0, "carriers": "some trapped elsewhere in the film", "lowest_of_the_charges_tried_at_fermi_levels": "above 4.33 eV", "formation_energy_in_r2scan_ev": 9.41, "correction_included_in_hse06_ev": -0.18, "bonds_of_the_added_I": "Ta at 2.72, Ta at 2.95, Ta at 3.10 Å", "trapped_pairs": [{"what": "a pair of electrons", "mainly_on": [{"atom": "Ta98", "share": 0.32, "from_the_added_atom_angstrom": 6.4, "bonds": "O at 2.02, O at 2.04, O at 2.04, O at 2.04, O at 2.07, O at 2.19 Å"}, {"atom": "Ta90", "share": 0.19, "from_the_added_atom_angstrom": 4.8, "bonds": "O at 1.90, O at 1.96, O at 2.02, O at 2.02, O at 2.03, O at 2.15 Å"}]}], "other_minima": [{"uncorrected_energy_over_this_in_hse06_ev": 0.06, "unpaired_electrons": 0}, {"uncorrected_energy_over_this_in_hse06_ev": 0.9, "unpaired_electrons": 0}, {"uncorrected_energy_over_this_in_hse06_ev": 1.41, "unpaired_electrons": 2, "carriers": "some away from the defect"}], "unpaired_electrons_tried_in_either_method": [0, 2], "starts": {"HSE06": 5, "r²SCAN": 28}, "largest_force_ev_per_angstrom": 0.017, "relaxed_positions_of_atoms_that_moved_over_0.15_angstrom": {"O1": [3.25, 5.71, 4.44], "O2": [9.35, 3.93, 9.64], "O3": [9.38, 6.57, 5.32], "O4": [4.32, 11.38, 10.95], "O5": [1.39, 8.94, 4.24], "O6": [5.3, 4.24, 3.27], "O7": [8.57, 9.12, 6.46], "O8": [9.92, 10.66, 3.62], "O9": [0.29, 5.75, 5.33], "O10": [2.68, 10.33, 2.31], "O11": [-0.11, 8.32, 6.67], "O12": [8.61, 3.08, 1.38], "O14": [2.23, 11.2, 5.51], "O15": [2.81, 1.64, 1.77], "O16": [4.71, 6.56, 6.64], "O17": [4.62, 8.96, 9.67], "O18": [5.81, 8.95, 4.95], "O19": [0.22, 2.95, 0.67], "O20": [4.92, 6.58, 9.36], "O21": [5.34, 1.08, 8.6], "O22": [9.61, 8.99, 1.14], "O23": [7.69, 2.12, 3.64], "O24": [10.19, 2.43, 7.33], "O25": [7.82, 8.28, 3.26], "O26": [2.37, 3.28, 4.42], "O27": [9.78, -0.46, 7.84], "O28": [4.51, 4.18, 8.34], "O29": [1.37, 6.71, 2.88], "O30": [10.02, 1.28, 2.55], "O31": [0.09, 5.68, 7.96], "O32": [5.26, 3.85, 5.89], "O33": [0.33, 8.89, 1.52], "O34": [5.41, 2.11, 1.97], "O35": [7.78, 10.89, 2.37], "O36": [6.71, 3.49, 8.89], "O37": [1.53, 13.17, -0.69], "O38": [2.62, 7.18, 8.63], "O39": [6.6, 8.01, 7.82], "O41": [7.84, 5.14, 2.62], "O42": [6.65, 4.07, 0.56], "O43": [10.1, -0.04, 10.81], "O44": [5.22, 11.12, 2.93], "O45": [10.25, 4.92, 1.14], "O46": [10.04, 6.79, 2.86], "O47": [0.37, 7.08, 10.5], "O48": [9.18, 4.78, 7.13], "O49": [2.84, 8.53, 6.58], "O50": [7.2, 10.94, 4.92], "O51": [8.51, 1.54, 9.14], "O52": [4.12, 3.6, -0.06], "O53": [3.77, 1.94, 6.82], "O54": [9.57, 7.27, 8.13], "O55": [-0.24, 10.75, 6.42], "O56": [5.25, 5.91, 11.62], "O57": [0.1, 1.37, 8.56], "O58": [6.85, 10.95, 7.9], "O59": [3.02, 7.92, 1.02], "O60": [5.38, 8.62, 2.08], "O61": [0.38, -0.04, 1.09], "O62": [7.36, 5.69, 9.66], "O63": [-0.44, 10.21, 9.08], "O64": [0.93, 1.72, 5.82], "O65": [4.88, 9.76, 7.39], "O66": [6.64, 6.22, 4.7], "O67": [3.9, 1.32, 3.89], "O68": [7.08, -0.61, 10.4], "O69": [1.96, 4.6, 10.1], "O70": [7.24, 2.45, 6.78], "O71": [9.81, 0.94, 5.44], "O72": [8.68, 9.3, 9.22], "O73": [9.15, 6.71, 10.83], "O74": [2.18, 4.28, 2.16], "Ta75": [10.45, 7.27, 1.15], "Ta76": [9.85, 10.73, 1.8], "Ta77": [1.3, 6.08, 9.29], "Ta78": [8.79, 0.56, 3.99], "Ta79": [5.49, 4.75, 9.93], "Ta80": [4.99, 5.47, 5.13], "Ta81": [10.18, 9.21, 7.78], "Ta83": [1.41, 9.52, 5.96], "Ta84": [10.55, 3.1, 1.96], "Ta85": [1.42, 5.14, 3.86], "Ta86": [8.65, 4.76, 11.06], "Ta87": [5.46, 2.75, 7.55], "Ta88": [5.57, -0.67, 9.21], "Ta89": [1.86, 8.57, 2.36], "Ta90": [2.54, 3.07, 11.31], "Ta91": [7.83, 7.53, 9.23], "Ta92": [4.85, 7.77, 0.4], "Ta93": [6.4, 9.67, 3.26], "Ta94": [8.7, -0.23, 9.5], "Ta95": [6.82, 3.29, 2.38], "Ta96": [0.65, 0.36, 10.03], "Ta97": [6.82, 9.65, 6.46], "Ta98": [3.69, 3.11, 2.87], "Ta99": [2.76, 1.5, 5.4], "Ta100": [4.19, 0.22, 1.98], "Ta101": [11.05, 0.78, 6.95], "Ta102": [8.3, 6.6, 3.79], "Ta103": [8.59, 3.14, 7.96], "Ta104": [4.28, 7.9, 7.9], "I105": [2.66, -1.01, 8.82]}}]}